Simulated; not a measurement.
{"formula": "SnV3S6", "space_group": "P6_3/mcm", "property": "band gap", "method": {"name": "HSE06, without phonons or spin–orbit coupling", "program": "dft", "known_error": "In our tests on 44 magnetic insulators of 3d metals, HSE06 missed the measured gap, mostly an edge of absorption, by 0.7 eV on average, and was usually too wide."}, "notes": ["Whether the gap is direct is judged in the zone of the magnetic cell, which is twice as large as the crystal's primitive cell and folds its bands.", "HSE06 can open a false gap in a magnetic chalcogenide, pnictide or intermetallic compound of V, Cr, Fe, Co or Ni that is really a metal, or make a real gap far too wide: in one of our tests three times the measured one.", "HSE06 with spin–orbit coupling isn't set up here for magnets.", "Spin–orbit coupling, which is left out, may change this gap.", "The remaining notes are on the crystal's structure and ground state.", "r²SCAN can choose the wrong magnetic order, or give one to a crystal that really has none."], "caution": "The crystal's structure or ground state is in some doubt; see the notes after the results.", "structure": {"cell": {"a": 5.64, "c": 14.331}, "sites": [["Sn", "2b", 0, 0, 0], ["V", "2a", 0, 0, 0.25], ["V", "4c", "1/3", "2/3", 0.25], ["S", "12k", 0.3325, 0, 0.1485]], "relaxed_in": "r²SCAN", "starting_structure": "a guess, made by putting other elements into another crystal's structure, and relaxing or resizing it with learned potentials"}, "values": {"band_gap_eV": 0.51, "gap_type": "direct", "least_direct_gap_eV": 0.51, "band_gap_with_spin_orbit_eV": null}, "ground_state": {"method": "r²SCAN", "program": "dft", "energy_above_hull_meV_per_atom": 75, "band_gap_eV": 0.09, "band_gap_with_spin_orbit_eV": 0.09, "magnetic_order": "antiferromagnetic"}, "notes_on_the_results": {"notes": ["The remaining notes are on the crystal's structure and ground state.", "In its magnetic order, a distortion shifts atoms by up to 0.02 Å, which is averaged out in the structure that is given.", "Calculated moments can open a gap as narrow as this crystal's in one that is really a metal, as r²SCAN's do in TaSe₂, though a real gap may also be wider."]}, "run_times": {"this_property": ["HSE06 single point with band energies, 3 runs (40 atoms, 18 k-points, spin-polarised): from 2.0 min (bands at 5 k-points) to 2.1 min (bands at 7 k-points) on 32 vCPUs (AMD EPYC), summing to 6.1 min.", "PBEsol+U single point, 6 runs (40 atoms, 4 k-points, spin-polarised): 20 s to 2.2 min each on 4 vCPUs (AMD EPYC), summing to 4.4 min.", "PBEsol+U search for the lowest filling of the orbitals (40 atoms, 4 k-points, spin-polarised, light settings): 5.9 min on 4 vCPUs (AMD EPYC).", "Together these used 3.9 vCPU-hours."]}}